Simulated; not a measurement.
{"formula": "GaCrV2O6", "space_group": "R3", "property": "relaxed structure and formation energy", "method": {"name": "r²SCAN+U (U = 1 eV on Cr and 1 eV on V)", "program": "dft", "known_error": "On oxides and halides with a U in our tests, it missed measured formation enthalpies by 0.03 eV per atom and volumes by 1% on average. Its competing phases and elements may have used one too. Put on one zero, their energies agreed within 0.13 meV per atom in nine of ten, but about one magnetic run in fifty ended in another state."}, "notes": ["A learned potential took the relaxation's first steps, and DFT finished it. No distortion of lower symmetry was looked for, except any that an order of spins or orbitals brings, so the crystal may be unstable against one.", "The hull is built from a list of measured and predicted phases of these elements, in the same method. Most of those were relaxed by a learned potential and then loosely by DFT, which in a few left the potential's cell as it was.", "The energies of the metals with a U, and of O₂, F₂ and Cl₂, each have a shift that is fitted to measured formation enthalpies.", "A label such as V1 counts that element's sites, in the structure's order.", "Our list of phases has no other structure of this formula, so none was compared.", "In our tests on oxides, the gap in r²SCAN with a U missed measured ones by 0.5 eV on average, and was about as often too wide as too narrow.", "r²SCAN+U can choose the wrong magnetic order, or give one to a crystal that really has none."], "caution": "Some of these results are doubtful; see the notes after them.", "structure": {"cell": {"a": 5.023, "c": 13.663}, "sites": [["Ga", "3a", 0, 0, 0], ["Cr", "3a", 0, 0, 0.4925], ["V", "3a", 0, 0, 0.2905], ["V", "3a", 0, 0, 0.7952], ["O", "9b", 0.0315, 0.3586, 0.061], ["O", "9b", 0.032, 0.6729, 0.5616]], "relaxed_in": "r²SCAN+U (U = 1 eV on Cr and 1 eV on V)", "before_relaxation": {"source": "a calculated one from the Alexandria database", "space_group": "R3", "cell": {"a": 5.12, "c": 13.868}, "sites": [["Ga", "3a", 0, 0, 0], ["Cr", "3a", 0, 0, 0.4926], ["V", "3a", 0, 0, 0.2899], ["V", "3a", 0, 0, 0.794], ["O", "9b", 0.0324, 0.3601, 0.0591], ["O", "9b", 0.0325, 0.6716, 0.5596]]}}, "values": {"formation_energy_eV_per_atom": -2.369, "energy_above_hull_meV_per_atom": 32, "band_gap_eV": 1.09, "gap_is_direct": false, "least_direct_gap_eV": 1.11, "density_g_per_cm3": 5.33, "volume_Å3_per_atom": 9.95, "magnetic_order": "ferrimagnetic", "kind_of_order_is_decided_in_this_method": true, "net_moment_μB_per_formula_unit": 1.0, "dimensions_of_bonding": 3, "is_polar": true, "nearest_neighbours_Å": {"Ga–O": 1.92, "Cr–O": 1.97, "V–O": 1.97}, "neighbours": {"Ga": "6 O (3 at 1.92 and 3 at 2.10 Å) [GaO₆ octahedron, angles 78 to 103°]", "Cr": "6 O (3 at 1.97 and 3 at 2.04 Å) [CrO₆ octahedron, angles 81 to 99°]", "V1": "6 O (3 at 1.97 and 3 at 2.09 Å) [VO₆ octahedron, angles 79 to 103°]", "V2": "6 O (3 at 2.00 and 3 at 2.05 Å) [VO₆ octahedron, angles 81 to 100°]", "O1": "1 Ga at 1.92 Å, 2 V at 2.00 and 2.09 Å and 1 Cr at 2.04 Å", "O2": "2 V at 1.97 and 2.05 Å, 1 Cr at 1.97 Å and 1 Ga at 2.10 Å"}, "shortest_distances_of_other_pairs_Å": {"Cr–V": 2.76, "Ga–V": 2.8, "Ga–Cr": 3.62, "V–V": 3.65}, "lowest_mixture_of_other_formulas": [{"formula": "GaVO3", "space_group": "C2/c", "share_of_atoms": 0.5, "formation_energy_eV_per_atom": -2.356, "structure_is_from": "our own calculations"}, {"formula": "Cr2O3", "space_group": "R-3c", "share_of_atoms": 0.25, "formation_energy_eV_per_atom": -2.375, "structure_is_from": "the Materials Project"}, {"formula": "V2O3", "space_group": "C2/c", "share_of_atoms": 0.25, "formation_energy_eV_per_atom": -2.517, "structure_is_from": "the Materials Project"}], "energy_above_that_mixture_meV_per_atom": 32}, "notes_on_the_results": {"notes": ["Through its 6 O, Ga shares a face with 1 V, edges with 3 V, and corners with 6 Cr and 3 V. Through its 6 O, Cr shares a face with 1 V, edges with 3 V, and corners with 6 Ga and 3 V. Through its 6 O, V1 shares a face with 1 Cr, edges with 3 Ga, and corners with 3 Cr and 6 V (V–O–V 131 to 132°). Through its 6 O, V2 shares a face with 1 Ga, edges with 3 Cr, and corners with 3 Ga and 6 V (V–O–V 131 to 132°).", "The formation energy is relative to α-Ga, Cr's fitted energy, V's fitted energy and O₂'s fitted energy.", "In rougher runs, whose k-points may differ, another magnetic order lies only 2.0 meV per Cr or V atom above the one that is given, and has a gap in r²SCAN+U that is about 0.4 eV wider.", "Occupations of the d shells' natural orbitals, out of 1 for each spin, with U = 1 eV on Cr and 1 eV on V: Cr, majority 0.98 × 3, 0.30 × 2 and minority 0.25 × 2, 0.11, 0.09 × 2; V1, majority 0.98 × 2, 0.25 × 2, 0.14 and minority 0.21 × 2, 0.10, 0.07 × 2; V2, majority 0.97 × 2, 0.26 × 2, 0.14 and minority 0.21 × 2, 0.09, 0.07 × 2.", "The electrons with a U may settle in several states, and this is the lowest that a search found in this cell.", "The band gap is indirect, from a point near k = (0, 0.04, 0.46) to Γ. At their nearest, the two edges' k-points lie 0.22 Å⁻¹ apart. Both edges of the gap belong to the majority spin. The least direct gap within one spin lies at Γ. Here k is in the reciprocal axes of the conventional cell."]}, "run_times": {"relaxation_and_ground_state": ["The learned potential PET-OMat, first guess at the structure, which DFT may not use (10 atoms): 11 s on 4 vCPUs (AMD EPYC).", "r²SCAN+U single point, 21 runs: from 8 s (10 atoms, 4×4×4 k-mesh, light settings) to 31 s (20 atoms, 32 k-points, spin-polarised, light settings) on 4 vCPUs (AMD EPYC), summing to 6.4 min.", "r²SCAN+U single point, 2 runs (10 atoms, 432 k-points, spin-polarised): 12 to 15 s each on 16 vCPUs (AMD EPYC).", "r²SCAN+U search for the lowest filling of the orbitals, 2 runs (10 atoms, 3×3×3 k-mesh, spin-polarised, light settings): 9 to 36 s each on 4 vCPUs (AMD EPYC).", "r²SCAN+U relaxation, 3 runs (spin-polarised): from 11 s (10 atoms, 98 k-points, 6 steps) to 62 s (20 atoms, 60 k-points, 9 steps) on 16 vCPUs (AMD EPYC), summing to 86 s.", "r²SCAN+U single point with band energies, 2 runs (10 atoms, 432 k-points, spin-polarised): 15 s (bands at 10 k-points) and 21 s (bands at 91 k-points) on 16 vCPUs (AMD EPYC).", "Together these used 69 vCPU-minutes."]}}